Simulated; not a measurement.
{"title": "A matched pair for the selective deposition of HfO₂: Hf(NMe₂)₄, with aniline as the inhibitor, on Pt(111) and on HfO₂", "precursor": "Hf(NMe₂)₄ [tetrakis(dimethylamido)hafnium]", "inhibitor": "aniline", "co-reactant": "H₂O [water]", "series": ["Selective deposition: Hf(NMe₂)₄ [tetrakis(dimethylamido)hafnium], after aniline, on two surfaces. The first is each member in turn, and the second is amorphous HfO₂ with 6.7 OH per nm²", "Selective deposition: Hf(NMe₂)₄ [tetrakis(dimethylamido)hafnium], after each inhibitor, on two surfaces. The first is bare Pt(111), and the second is amorphous HfO₂ with 6.7 OH per nm²"], "method": "Plane-wave PAW DFT, on periodic slabs. Learned potentials quenched any glass and proposed the poses and paths, and r²SCAN+rVV10 refined the lowest, so it gives the structures, bond lengths and charges. The other functionals' energies are single points on those structures, with hybrids only where the slab has a gap. A lower pose or path may exist, and only a few sorts of first reaction were searched. On a layer those were up to three sorts at what is left of the surface, and one attack on the inhibitor.", "known_errors": "Such calculations failed our test of whether they predict a measured selectivity. A kinetic rule, which we fixed beforehand, turned their energies into a call of growth on one surface, on the other, or with no selectivity. It was right for 22 of 50 published cases (44%), where always saying “no selectivity” is right for 25. Of the 25 selective cases it got 6 and had 3 backwards, and it called 9 of the other 25 selective. Where all the functionals agreed it was right for 19 of 38. On 24 further cases it got 11, as does that same guess. This tests the slabs, the energies and that rule together, and says nothing of any one energy's accuracy. The simpler comparisons of rates that are given here weren't tested themselves, and neither they nor the methods' agreement should be read as a forecast of whether or where a film grows. Each surface is one small, ideal patch, which is taken to stay as it is. A rate is that of the most reactive site that was found, however scarce, so a face with few such sites can seem as reactive as one with many. Steps, grain boundaries, dirt, later reactions, the precursor's decomposition in the gas and the growth of nuclei are left out, so a ratio of first steps' rates isn't a film's selectivity. This method's transition states missed our check against measurements: r²SCAN+rVV10 put 18 of 19, mostly of small molecules on silicon and metals, lower against the gas than experiments do, and was off by 0.38 eV on average (76% of their mean size, or 3.7 decades in a rate at 250 °C), and rev-vdW-DF2 by 0.30 eV (59%). A second check judged r²SCAN+rVV10's mean errors by pass marks that we fixed beforehand. Its measurements are mostly of small molecules, and its desorptions mostly of weakly bound ones, near 200 K. The 55 free-energy barriers to desorption from metals were 22% off, mostly too high, which passes, but is no better than guessing one value for all (rev-vdW-DF2 was 30% off, mostly too low, and misses). Without Au and Ag r²SCAN+rVV10's error is 32%, which would miss. The 31 on bare oxides and graphite were 18% off, which passes (rev-vdW-DF2 was 29% off, and misses). The 20 prefactors of desorption were 1.5 decades off, mostly too high, which only just passes, but is no better than guessing one value for all. The 16 free-energy barriers to a first reaction on metals were 26% off, mostly too low, which misses (rev-vdW-DF2 was 26% off, mostly too low, and misses). The 14 free-energy barriers to a layer's decomposition on metals were 51% off, mostly too high, which misses, and is no better than guessing one value for all (rev-vdW-DF2 was 50% off, and misses). The worst was four times too high, in a perfect layer that left its fragments no free site, and 3 more layers gave no value. The 10 chances that a precursor reacts at a collision were 4.2 decades off, too high in 8, which misses, and is no better than guessing one value for all (rev-vdW-DF2 was 4.0 decades off, too high in 8, and misses). About half of those references are our estimates from the dose that saturates a face, whereas the calculation is for its best site. The 12 chances that H₂ or CH₄ reacts at a collision with a metal were 1.6 decades off, too high in 12, which passes (rev-vdW-DF2 was 1.0 decades off, too high in 10, and passes). The 43 full layers' densities were 27% off, which misses. On metals the outcome was right for 42 of 43 molecules that react on heating, and 18 of 27 that leave whole, which misses. Another 5 of its slowest cases hadn't ended. No rate was checked for a precursor of Mo, Ru or Hf, on a native oxide, or for any precursor on a layer.", "definitions": "Energies are electronic ones, in eV, with no zero-point term. A binding energy, a top and a reaction energy count from the surface and the molecule apart, and are negative where they lie lower. A reaction's top is its highest saddle, or what stands in for one, and its products may lie higher still. Its barrier is that top above the whole molecule's bound state, as it's given. No barrier was searched between that state and the gas or a path's start, so the desorption barrier is taken as the binding's size. A reaction's values are those of the site where its path was followed, and its product may lie lower at another. A table of the fastest reaction's rates takes each method's own fastest at each temperature. But on a layer each reaction's way in from the gas was followed too, and gives the top where it's the harder step. A layer's loss counts from the intact layer, with any co-reactant apart. It's that of one of the better-held molecules, so a weaker one may go sooner, and the last ones later. A method that has no value for it is given r²SCAN+rVV10's in the fates. Those and the uptakes are a freshly dosed layer's, before any co-reactant. A star marks what is bound to the surface, and ·H a molecule or ligand that has taken up a hydrogen.", "rates": {"about": "Rates are by transition-state theory, from each named method's energies on r²SCAN+rVV10's structures, with a value for each temperature. The spread is the range of the methods' logarithms. rev-vdW-DF2 and optB88-vdW are close kin, so their agreement shows little. Gases are ideal, with their translation, rigid rotation, symmetry number and spin. Calculated vibrations are r²SCAN+rVV10's harmonic ones, of the whole molecule and of the surface's light atoms that it engages. A small imaginary one counts as real, and any under 50 cm⁻¹ is raised to that. Estimated vibrations come from a rule of ours, which turns a gas's rigid motions into soft vibrations and is fitted to calculated ones, so their prefactors are only typical ones. On 919 calculated states, most of them outside that fit, it misses the free energy's thermal part by 12% on average (about 13-fold in a rate at 280 °C), and by far more with bulky ligands, so it's shifted to match a like calculated state where there is one. For a bulky precursor that is bonded or reacting on an insulator's layer, that shift instead comes from fits of ours to how tightly its structure is held, made on about 4,000 calculated states. With each face left out in turn, they miss those states' thermal part by 5% on average (about threefold in a rate at 250 °C). They're less sure in the most crowded states, and at a top that is no saddle. On a conductor's layer the same fits are used, and are less sure, since they were made on insulators. They're corrected there by half of their mean miss on the clean face, for that precursor or else for others. Every site is taken to cover 0.2 nm², to match the calculated one, to ignore its neighbours and to trap each molecule that strikes it while it's empty. Desorption follows from that by detailed balance. “At once” marks a constant over kT/h, about 10¹³ s⁻¹, where this theory fails and no spread is given. A reaction's rate is how fast an unreacted site is converted for good, if that were its only reaction. A product can fall back until its by-product leaves, or until a further step uses it up, which is assumed to take a second. Only the time that a site spends unreacted is counted, so a rate can exceed that step's. A layer's group that leaves as a molecule counts as lost only once it's in the gas. An H atom that splits off an arriving molecule on a metal is assumed not to return. The rate includes the wait for a molecule, so it can't exceed the collisions, and methods that all reach that limit may still differ on the barrier. Tunnelling, other conformers and a weakly bound molecule's free gliding are left out, so the spread isn't the whole error. These are single steps on an ideal face, and not rates of growth.", "celsius": [150, 250, 350], "pressures_Pa": {"precursor": 10, "inhibitor": 100, "co-reactant": 100}}, "surfaces": {"Pt(111)": {"is": "bare Pt(111)", "work_function_eV": {"r²SCAN+rVV10": 5.82}}, "HfO₂": {"is": "amorphous HfO₂ with 6.7 OH per nm²", "note": "This is one patch of 1.2 nm² of one glass, whose sites differ from each other and from other patches'.", "slab's_band_edges_from_the_vacuum_eV": {"r²SCAN+rVV10": {"highest_filled": -5.69, "lowest_empty": -1.4}, "HSE06-D3(BJ)": {"highest_filled": -6.39, "lowest_empty": -1.07}}}}, "precursor_on_the_clean_surfaces": {"Pt(111)": {"doubts": ["Some of these results are doubtful; see the notes after them."], "whole_molecule": {"held_by": "4 bonds between its Hf and the face's Pt and 2 bonds between its N and the face's Pt", "shortest_distances_Å": {"its Hf to the face's Pt": 2.8, "its N to the face's Pt": 2.09}, "its_most_stretched_bond": "Hf–N, by 15%", "bader_charge_of_the_bound_molecule_e": 0.65, "binding_energy_eV": {"r²SCAN+rVV10": -4.27, "rev-vdW-DF2": -3.48, "optB88-vdW": -3.66, "spread": "0.79 eV (19%)"}, "vibrations": "calculated", "desorption": {"log10_rate_constant_per_second": {"r²SCAN+rVV10": [-26.0, -16.5, -10.0], "rev-vdW-DF2": [-16.6, -8.9, -3.7], "optB88-vdW": [-18.7, -10.6, -5.1], "spread": [9.4, 7.6, 6.3]}}}, "fastest_reaction_by_r²SCAN+rVV10_at_250_C": {"equation": "Hf(NMe₂)₄ → C₈H₂₃HfN₄* + H*, by C–H scission", "doubts": ["Some of these results are doubtful; see the notes after them."], "sort": "scission of one of its C–H bonds", "lengths_at_its_top_Å": {"C–H, parting": 1.72}, "bader_charge_of_the_gas's_atoms_at_its_end_e": 0.57, "reaction_energy_eV": {"r²SCAN+rVV10": -4.41, "rev-vdW-DF2": -3.47, "optB88-vdW": -3.49, "spread": "0.94 eV (21%)"}, "vibrations": "calculated", "notes_on_the_results": {"doubts": ["By r²SCAN+rVV10 at 250 °C its H could return within a second, so its rate holds only if that H is carried off.", "Its reaction energy is that of a lower form of the product, to which no way was calculated."]}}, "other_reactions": [{"equation": "Hf(NMe₂)₄ → Hf(NMe₂)₃* + NMe₂*", "doubts": ["Some of these results are doubtful; see the notes after them."], "r²SCAN+rVV10": {"reaction_energy_eV": -3.76}, "notes_on_the_results": {"doubts": ["At 250 °C its product mostly falls back.", "One of its bonds parts where no saddle was located, so its saddle is that of another stage.", "On its path the molecule comes near its periodic image, so the values include that contact.", "Its reaction energy is that of a lower form of the product, to which no way was calculated."]}}], "notes_on_the_results": {"doubts": ["The program warned of the electronic state or energy of the bound molecule (unconfirmed nonmagnetic state)."]}}, "HfO₂": {"doubts": ["Some of these results are doubtful; see the notes after them."], "whole_molecule": {"held_by": "1 bond between its Hf and the face's O, 1 bond between its N and the face's Hf and 1 hydrogen bond between its N and the face's H", "shortest_distances_Å": {"its Hf to the face's O": 2.13, "its N to the face's Hf": 2.33, "its N to the face's H": 1.88}, "its_most_stretched_bond": "Hf–N, by 11%", "bader_charge_of_the_bound_molecule_e": 0.07, "binding_energy_eV": {"r²SCAN+rVV10": -2.19, "rev-vdW-DF2": -1.83, "optB88-vdW": -2.14, "HSE06-D3(BJ)": -2.18, "ωB97M-V": -2.24, "spread": "0.41 eV (19%)"}, "vibrations": "calculated", "desorption": {"log10_rate_constant_per_second": {"r²SCAN+rVV10": [-2.5, 2.2, 5.5], "rev-vdW-DF2": [5.7, 8.3], "optB88-vdW": [-1.9, 2.7, 5.9], "HSE06-D3(BJ)": [-2.4, 2.3, 5.5], "ωB97M-V": [-3.2, 5.0]}}}, "fastest_reaction_by_r²SCAN+rVV10_at_250_C": {"equation": "O–H* + Hf(NMe₂)₄ → O–Hf(NMe₂)₃* + HNMe₂", "doubts": ["Some of these results are doubtful; see the notes after them."], "sort": "exchange of its NMe₂ with the face's O–H", "lengths_at_its_top_Å": {"O–H, parting": 1.1, "Hf–O, forming": 2.56}, "desorption_barrier_of_the_by_product_eV": {"r²SCAN+rVV10": 1.08, "rev-vdW-DF2": 0.94, "optB88-vdW": 1.08, "HSE06-D3(BJ)": 0.92, "ωB97M-V": 1.17, "spread": "0.25 eV (23%)"}, "vibrations": "calculated and estimated", "notes_on_the_results": {"doubts": ["Another proposed path, which might be lower, came to nothing in DFT."]}}, "other_reactions": [{"equation": "Hf(NMe₂)₄ → HfC₈H₂₄N₄(H)*, with what it took from the face in brackets", "no_result": "DFT followed it, but its top, its product or its rate was unsound, so its values are left out. As calculated it wasn't clearly faster than those that are given, though it might be."}, {"equation": "Hf(NMe₂)₄ → Hf(NMe₂)₃* + NMe₂*", "no_result": "DFT followed it, but its top, its product or its rate was unsound, so its values are left out. As calculated it wasn't clearly faster than those that are given, though it might be."}], "notes_on_the_results": {"doubts": ["The face has rearranged under the bound molecule, in that 1 of its Hf–O bonds parted. The binding includes that, and no barrier to it was searched for."]}}}, "inhibitor_on_the_clean_surfaces": {"Pt(111)": {"doubts": ["Some of these results are doubtful; see the notes after them."], "whole_molecule": {"held_by": "6 bonds between its C and the face's Pt", "shortest_distances_Å": {"its C to the face's Pt": 2.14}, "its_most_stretched_bond": "C–C, by 7%", "bader_charge_of_the_bound_molecule_e": 0.3, "binding_energy_eV": {"r²SCAN+rVV10": -2.67, "rev-vdW-DF2": -2.17, "optB88-vdW": -2.0, "spread": "0.67 eV (25%)"}, "vibrations": "calculated", "desorption": {"log10_prefactor_per_second_at_250_C": 19.7, "log10_rate_constant_per_second": {"r²SCAN+rVV10": [-11.6, -5.6], "rev-vdW-DF2": [-5.6, -0.7, 2.5], "optB88-vdW": [-3.5, 0.9, 3.9]}}}, "fastest_reaction_by_r²SCAN+rVV10_at_250_C": {"equation": "aniline → NHPh* + H*, by N–H scission", "doubts": ["Some of these results are doubtful; see the notes after them."], "sort": "scission of its N–H bond", "lengths_at_its_top_Å": {"N–H, parting": 1.55}, "bader_charge_of_the_gas's_atoms_at_its_end_e": -0.05, "reaction_energy_eV": {"r²SCAN+rVV10": -2.05, "rev-vdW-DF2": -1.47, "optB88-vdW": -1.27, "spread": "0.78 eV (38%)"}, "vibrations": "calculated", "log10_prefactor_per_second_at_250_C": 12.5, "notes_on_the_results": {"doubts": ["By r²SCAN+rVV10 at 250 °C its H could return within a second, so its rate holds only if that H is carried off."]}}, "other_reactions": [{"equation": "aniline → C₆H₆N* + H*, by C–H scission", "doubts": ["Some of these results are doubtful; see the notes after them."], "r²SCAN+rVV10": {"reaction_energy_eV": -1.84}, "notes_on_the_results": {"doubts": ["Its reaction energy is that of a lower form of the product, to which no way was calculated."]}}], "notes_on_the_results": {"doubts": ["The program warned of the electronic state or energy of the bound molecule (unconfirmed nonmagnetic state)."]}}, "HfO₂": {"whole_molecule": {"held_by": "1 bond between its N and the face's Hf and 1 hydrogen bond between its H and the face's O", "shortest_distances_Å": {"its N to the face's Hf": 2.45, "its H to the face's O": 1.93}, "bader_charge_of_the_bound_molecule_e": 0.05, "binding_energy_eV": {"r²SCAN+rVV10": -1.4, "rev-vdW-DF2": -1.18, "optB88-vdW": -1.42, "HSE06-D3(BJ)": -1.54}, "vibrations": "calculated", "desorption": {"log10_prefactor_per_second_at_250_C": 18.3, "log10_rate_constant_per_second": {"r²SCAN+rVV10": [3.1, 6.0, 8.0], "rev-vdW-DF2": [5.7, 8.1, 9.7], "optB88-vdW": [2.8, 5.8, 7.8], "HSE06-D3(BJ)": [1.4, 4.7, 6.9], "ωB97M-V": [1.9, 5.1, 7.2], "spread": [3.4, 2.8]}}}, "fastest_reaction_by_r²SCAN+rVV10_at_250_C": {"equation": "OH* + aniline → NHPh* + H₂O", "sort": "condensation of its N–H with the face's O–H group", "lengths_at_its_top_Å": {"N–H, parting": 1.44, "H–O, forming": 1.11, "Hf–N, forming": 2.28}, "reaction_energy_with_the_by_product_in_the_gas_eV": {"r²SCAN+rVV10": 0.28, "rev-vdW-DF2": 0.39, "optB88-vdW": 0.29, "HSE06-D3(BJ)": 0.1, "ωB97M-V": 0.25, "spread": "0.29 eV (104%)"}, "desorption_barrier_of_the_by_product_eV": {"r²SCAN+rVV10": 0.63, "rev-vdW-DF2": 0.58, "optB88-vdW": 0.65, "HSE06-D3(BJ)": 0.58, "ωB97M-V": 0.6, "spread": "0.07 eV (11%)"}, "vibrations": "calculated", "log10_prefactor_per_second_at_250_C": 13.2}, "other_reactions": [{"equation": "aniline → aniline*, which only swaps a proton with the face", "doubts": ["Some of these results are doubtful; see the notes after them."], "r²SCAN+rVV10": {"reaction_energy_eV": -1.37}, "notes_on_the_results": {"doubts": ["At 250 °C its product mostly falls back.", "Its saddle is very loose, or another motion's.", "Bonds other than its own changed too, and the energies include that.", "Its product is the whole molecule again, so its energy is no scission's, and its rate is only that of the swap."]}}]}}, "inhibitor_layers": {"Pt(111)": {"form": "a layer of whole aniline molecules (aniline → aniline*)", "molecules_in_the_cell": 3, "molecules_per_nm2": 1.8, "height_Å": 2.9, "bonds_to_the_face": {"C–Pt": {"for_each_molecule": 5.7, "mean_Å": 2.18}}, "share_of_the_face_hidden_from_above": 0.71, "widest_opening_from_above_Å": 2.5, "widest_opening_with_one_missing_Å": 7.7, "energy_of_adding_the_first_eV": {"r²SCAN+rVV10": -2.89, "rev-vdW-DF2": -2.37, "optB88-vdW": -2.19, "spread": "0.70 eV (24%)"}}, "HfO₂": {"form": "a layer of C₆H₆N from aniline, held by N–Hf bonds, in place of some of the face's OH (aniline + OH* → C₆H₆N* + H₂O)", "molecules_in_the_cell": 5, "molecules_per_nm2": 4.2, "height_Å": 4.2, "bonds_to_the_face": {"N–Hf": {"for_each_molecule": 1.6, "mean_Å": 2.26}}, "share_of_the_face_hidden_from_above": 0.95, "widest_opening_from_above_Å": 1.2, "widest_opening_with_one_missing_Å": 2.3, "face's_protons_left_in_the_cell": {"O–H": 3}, "energy_of_adding_the_first_eV": {"r²SCAN+rVV10": 0.23, "rev-vdW-DF2": 0.34, "optB88-vdW": 0.24, "HSE06-D3(BJ)": 0.04, "ωB97M-V": 0.19, "spread": "0.30 eV (130%)"}, "loss_by_heat": {"equation": "C₆H₆N* + H* → aniline", "doubts": ["Some of these results are doubtful; see the notes after them."], "reaction_energy_with_the_by_product_in_the_gas_eV": {"r²SCAN+rVV10": 1.11, "rev-vdW-DF2": 0.84, "optB88-vdW": 1.06, "HSE06-D3(BJ)": 1.26, "ωB97M-V": 1.13, "spread": "0.42 eV (38%)"}, "vibrations": "calculated and estimated", "log10_rate_per_molecule_per_second": {"r²SCAN+rVV10": [4.8, 6.9], "rev-vdW-DF2": [6.7, 8.0], "optB88-vdW": [0.9, 4.2, 6.4], "HSE06-D3(BJ)": [0.2, 3.6, 5.9], "ωB97M-V": [0.3, 3.7, 6.0]}, "notes_on_the_results": {"doubts": ["A stretch of its way has no located saddle, and a higher one may lie there.", "Its top has no imaginary vibration among the atoms that were moved, so it's very flat, or needs more of the face to move.", "The layer is crowded, in that its weakest molecule gains 0.5 eV less than a lone one in r²SCAN+rVV10. Any one molecule's loss can relieve that, so a fast loss may only thin the layer."]}}, "loss_by_H₂O": {"equation": "C₆H₆N* + H₂O → aniline + OH*", "doubts": ["Some of these results are doubtful; see the notes after them."], "reaction_energy_with_the_by_product_in_the_gas_eV": {"r²SCAN+rVV10": -0.2, "rev-vdW-DF2": -0.23, "optB88-vdW": -0.03, "HSE06-D3(BJ)": 0.04, "ωB97M-V": -0.04, "spread": "0.27 eV (135%)"}, "vibrations": "calculated", "log10_rate_per_molecule_per_second": {"r²SCAN+rVV10": [4.2, 4.4, 4.0], "rev-vdW-DF2": [3.8, 3.4, 3.1], "optB88-vdW": [4.4, 4.0, 3.7], "HSE06-D3(BJ)": [3.1, 2.9, 2.7], "ωB97M-V": [3.3, 3.4, 3.1]}, "notes_on_the_results": {"doubts": ["A stretch of its way has no located saddle, and a higher one may lie there.", "One of its bonds parts where no saddle was located, so its saddle is that of another stage.", "The layer is crowded, in that its weakest molecule gains 0.5 eV less than a lone one in r²SCAN+rVV10. Any one molecule's loss can relieve that, so a fast loss may only thin the layer."]}}, "notes_on_the_results": {"doubts": ["At 200 °C, with the inhibitor at 100 Pa and what it gives off at 0.1 Pa, this layer's free energy is about 1.2 eV a cell above that of the clean face, by r²SCAN+rVV10 and a lone molecule's thermal terms. So it would fill only with more of the inhibitor, or less of that gas."]}}}, "precursor_on_a_full_layer": {"Pt(111)": {"note": "These take the layer as given, though r²SCAN+rVV10 doesn't show it to stay at 250 or 350 °C.", "cell": "1.67 nm², with 142 atoms in the slab and its layer, 2×2 k-points and a cutoff of 570 eV", "whole_molecule": {"held_by": "bonding of its Hf to an inhibitor's N", "shortest_distances_Å": {"its Hf to an inhibitor's N": 2.5}, "height_of_its_Hf_above_the_undisturbed_layer's_highest_heavy_atom_Å": 2.4, "bader_charge_of_the_bound_molecule_e": 0.01, "binding_energy_eV": {"r²SCAN+rVV10": -1.26, "rev-vdW-DF2": -1.0}, "vibrations": "estimated", "desorption": {"log10_prefactor_per_second_at_250_C": 20.9, "log10_rate_constant_per_second": {"r²SCAN+rVV10": [6.2, 9.0, 10.9], "rev-vdW-DF2": [9.3, 11.6, 13.0], "optB88-vdW": [5.8, 8.7, 10.7], "spread": [3.5, 2.9, 2.3]}}}, "fastest_reaction_by_r²SCAN+rVV10_at_250_C": {"equation": "[C₆H₆N]H* + Hf(NMe₂)₄ → [C₆H₆N]Hf(NMe₂)₃* + HNMe₂, where the inhibitor's group is in square brackets", "sort": "an attack at the inhibitor's own N–H", "lengths_at_its_top_Å": {"N–H, parting": 1.25, "H–N, forming": 1.35, "Hf–N, forming": 2.56}, "reaction_energy_with_the_by_product_in_the_gas_eV": {"r²SCAN+rVV10": -0.52, "rev-vdW-DF2": -0.3, "optB88-vdW": -0.51, "spread": "0.22 eV (42%)"}, "desorption_barrier_of_the_by_product_eV": {"r²SCAN+rVV10": 1.05, "rev-vdW-DF2": 0.92, "optB88-vdW": 1.04, "spread": "0.13 eV (12%)"}, "vibrations": "estimated", "log10_prefactor_per_second_at_250_C": 13.0}, "other_reactions": [{"equation": "Hf(NMe₂)₄ → C₈H₂₃HfN₄* + H*, by C–H scission", "r²SCAN+rVV10": {"reaction_energy_eV": -1.02}}, {"equation": "Hf(NMe₂)₄ → Hf(NMe₂)₃* + NMe₂*, where the product has changes beyond this equation (1 N–H bond formed with the surface's H)", "doubts": ["Some of these results are doubtful; see the notes after them."], "r²SCAN+rVV10": {"reaction_energy_eV": -0.65}, "notes_on_the_results": {"doubts": ["At 250 °C its product mostly falls back.", "Its saddle wasn't followed down to the reactants and the products.", "The search moved inhibitors by up to 2.7 Å across the face, and the energies include that. No barrier to those moves was calculated, so the layer may block more than this shows.", "Other bonds changed too, or an inhibitor was pushed up, and the energies include that."]}}]}}, "precursor_on_a_layer_with_one_molecule_missing": {"Pt(111)": {"note": "These take the layer as given, though r²SCAN+rVV10 doesn't show it to stay at 250 or 350 °C.", "cell": "1.67 nm², with 128 atoms in the slab and its layer, 2×2 k-points and a cutoff of 570 eV", "not_searched": ["No further reaction was searched, since in the learned potential the precursor reacts freely with the face itself."], "whole_molecule": {"held_by": "bonding of its Hf to the face's Pt and bonding of its N to the face's Pt", "shortest_distances_Å": {"its N to the face's Pt": 2.1, "its Hf to the face's Pt": 2.74}, "height_of_its_Hf_above_the_undisturbed_layer's_highest_heavy_atom_Å": -0.4, "bader_charge_of_the_bound_molecule_e": 0.45, "binding_energy_eV": {"r²SCAN+rVV10": -2.73, "rev-vdW-DF2": -1.95, "optB88-vdW": -2.17, "spread": "0.78 eV (29%)"}, "vibrations": "estimated", "desorption": {"log10_prefactor_per_second_at_250_C": 25.2, "log10_rate_constant_per_second": {"r²SCAN+rVV10": [-6.3, -0.3, 3.8], "rev-vdW-DF2": [3.0, 7.3, 10.1], "optB88-vdW": [0.4, 5.2, 8.4], "spread": [9.3, 7.6, 6.3]}}}, "fastest_reaction_by_r²SCAN+rVV10_at_250_C": {"equation": "Hf(NMe₂)₄ → C₈H₂₃HfN₄* + H*, by C–H scission", "doubts": ["Some of these results are doubtful; see the notes after them."], "sort": "scission of one of its C–H bonds", "lengths_at_its_top_Å": {"C–H, parting": 1.65}, "reaction_energy_eV": {"r²SCAN+rVV10": -2.27, "rev-vdW-DF2": -1.54, "optB88-vdW": -1.8, "spread": "0.73 eV (32%)"}, "vibrations": "estimated", "log10_prefactor_per_second_at_250_C": 14.0, "notes_on_the_results": {"doubts": ["By r²SCAN+rVV10 at 250 °C its H could return within a second, so its rate holds only if that H is carried off."]}}}}, "comparison": {"about": "These are calculated steps on ideal slabs, and no forecast of whether or where a film grows, even where the methods agree. A rule that we built on such steps called 22 of 50 published cases of selective deposition rightly (44%), where always saying “no selectivity” gets 25. What follows comes from the same states as the rates above. The precursor's uptake is how often an empty site gains it for at least a second. Where the bound molecule stays that long, every collision is assumed to count, less any that a calculated saddle before that state turns back. Otherwise it's the collisions times the chance of its likeliest reaction that leaves its central atom there. It has a range where a product can fall back or carry that atom off, or where the whole molecule, if it ignored its neighbours, would fill most sites but leaves within a second, as the further step that uses that state up takes a second or no time. Where r²SCAN+rVV10 has a by-product leave within that second, its calculated exit is the further step, and gives no range. By our own criterion the inhibitor stays where a lone molecule takes the layer's form within 100 s at 100 Pa, and then can't return to the gas within a second. A form that loses an H to a metal, or an acidic one to a bare metallic nitride's N or a metal's adsorbed O (whose hop to the metal is assumed), stays instead unless it's over 0.2 eV uphill in free energy, with that H adsorbed or gone as H₂ at 0.1 Pa, and always where we lack the H's energy. The layer is then taken to be complete, unless heat removes one of its molecules, or takes one over the top of a scission on a metal (other than a β hydrogen's), within a second, which may only thin it, and the precursor then has no rate. Nor has it where a form that wouldn't last crosses such a top, or loses one of two fragments other than H, sooner than it returns to the gas. Otherwise, where no form stays the surface is taken to be clean, though a few molecules may still break there, and where only another form does, whose layer wasn't calculated, the precursor has no rate. A layer is full by our own cut-off on what a further molecule gains, and a missing molecule's site is as it was before the inhibitor came. Further bonds, cross-links and reactions of a molecule's leftover ligands are left out, and only a few sorts of loss were searched. A form that has given off a by-product is assumed not to return, though on a hydroxylated oxide it might, by taking a neighbouring OH's proton.", "the_inhibitor's_fate": {"Pt(111)": {"r²SCAN+rVV10": ["stays", "is thinned by heat", "is thinned by heat"], "rev-vdW-DF2": ["is thinned by heat", "is thinned by heat", "doesn't stay"], "optB88-vdW": ["is thinned by heat", "has no known fate (its layer's energies and a lone molecule's disagree)", "doesn't stay"]}, "HfO₂": {"r²SCAN+rVV10": ["thins or decomposes", "thins or decomposes", "thins or decomposes"], "rev-vdW-DF2": ["thins or decomposes", "thins or decomposes", "thins or decomposes"], "optB88-vdW": ["thins or decomposes", "thins or decomposes", "thins or decomposes"], "HSE06-D3(BJ)": ["thins or decomposes", "thins or decomposes", "thins or decomposes"], "ωB97M-V": ["reacts too slowly to stay", "thins or decomposes", "thins or decomposes"]}}, "log10_of_the_precursor's_uptake_on_Pt(111)_over_that_on_HfO₂": {"without the inhibitor": {"r²SCAN+rVV10": [0.0, 0.0, 0.0], "rev-vdW-DF2": [0.0, 0.0, 0.2], "optB88-vdW": [0.0, 0.0, 0.0], "spread": [0.0, 0.0, 0.2]}}, "at_250_C": {"the inhibitor": "By r²SCAN+rVV10, on Pt(111) the inhibitor is thinned by heat, and on HfO₂ it thins or decomposes. On Pt(111) the full layer's last molecule desorbs in about 10^-2 s. On HfO₂ heat removes a better-held molecule of the layer in very roughly 10^-5 s (C₆H₆N* + H* → aniline, +1.1 eV). What that leaves can differ from the calculated gap. On HfO₂ H₂O removes a better-held molecule of the layer in very roughly 10^-4 s (C₆H₆N* + H₂O → aniline + OH*, -0.2 eV). What that leaves can differ from the calculated gap. By optB88-vdW, on Pt(111) it has no known fate (its layer's energies and a lone molecule's disagree).", "without the inhibitor": "By r²SCAN+rVV10, on Pt(111) the precursor binds by 4.3 eV and stays, and is assumed to be taken up at every collision, which is an upper limit, as any barrier on its way in is left out. On HfO₂ the precursor is taken up by reacting (O–H* + Hf(NMe₂)₄ → O–Hf(NMe₂)₃* + HNMe₂), at about 10^4 s⁻¹. Its calculated uptake is within tenfold on the two by all 3 methods. It's over 1 s⁻¹ on both by all 3 methods."}}, "run_times": {"about": "Measured hours of all the calculations that this pair draws on, most of which other records share. A card is a GPU.", "programs": ["dft", "dft", "PET-MAD-S 1.6.0", "dft-python", "simple-dftd3 1.7"], "r²SCAN+rVV10": {"core_hours": 2366.1}, "rev-vdW-DF2": {"core_hours": 274.13}, "optB88-vdW": {"core_hours": 230.24}, "HSE06-D3(BJ)": {"core_hours": 34.07, "card_hours": 0.3}, "ωB97M-V": {"core_hours": 98.83, "card_hours": 0.68}, "searches, and other runs": {"core_hours": 691.57, "card_hours": 0.42}}}